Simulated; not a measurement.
{"formula": "In2Te2S", "space_group": "C2/m", "property": "orbital make-up of the electronic states", "method": {"name": "r²SCAN+rVV10, with Löwdin's projections of the states", "program": "our DFT code", "known_error": "In our tests on 61 crystals, our DFT code and VASP agreed within 0.05 eV on a centre and 1 point on a share nine times in ten, but another choice of orbitals often changes a share by 10 to 60% of itself, and typically moves a centre by 0.1 eV, or by 0.3 for an early metal's d and 0.7 for a metal's p."}, "notes": ["Our DFT code projects the states on free atoms' orbitals, made orthogonal by Löwdin's method, and our own script averages over energy, so counts and shares are approximate.", "A shell's centre is the mean energy of the middle 80% of its filled states, over all its element's atoms, and its marks are the means around their 10% and 90% points. Its count includes its share of the bonds, so a formally empty shell has one too.", "Energies are from the valence-band top, and states are counted down to −17 eV. A shell may have gaps between its marks, so its centre is a mean and needn't be a level. Weight in a distant band can pull a mark far out, and the centre too.", "The shares of the highest filled and the lowest empty state are means over any states that are degenerate with them. Those within 0.3 eV can differ, since a flatter band nearby can outweigh that state.", "The rest of the states lies in shells that aren't named, such as most elements' outer s, or in no orbital, as between the atoms.", "These states are calculated without spin–orbit coupling, which would split In 5p and Te 5p.", "The remaining notes are on the crystal's structure and ground state.", "The gap in r²SCAN+rVV10 is typically 20 to 30% too narrow, by our tests.", "With spin–orbit coupling a gap in r²SCAN+rVV10 is usually too narrow, so it needn't be nearer the real one than the gap without."], "structure": {"cell": {"a": 15.414, "b": 4.317, "c": 11.884, "beta": 118.47}, "sites": [["In", "4i", 0.1514, 0, 0.0056], ["In", "4i", 0.2192, 0, 0.3619], ["Te", "4i", 0.1454, 0, 0.5438], ["Te", "4i", 0.3676, 0, 0.1578], ["S", "4i", 0.0816, 0, 0.1502]], "relaxed_in": "r²SCAN+rVV10", "starting_structure": "a calculated one from the Alexandria database"}, "values": {"filled_shells": {"In 5s": {"electrons_per_atom": 1.1, "centre_eV": -5.61, "lower_mark_eV": -11.5, "upper_mark_eV": -3.4}, "In 5p": {"electrons_per_atom": 1.6, "centre_eV": null, "lower_mark_eV": null, "upper_mark_eV": -1.2}, "Te 5s": {"electrons_per_atom": 1.7, "centre_eV": -10.34, "lower_mark_eV": -11.4, "upper_mark_eV": -6.3}, "Te 5p": {"electrons_per_atom": 4.3, "centre_eV": -1.85, "lower_mark_eV": -4.6, "upper_mark_eV": -0.5}, "S 3p": {"electrons_per_atom": 4.7, "centre_eV": -1.98, "lower_mark_eV": -4.9, "upper_mark_eV": -0.5}}, "shares_within_0.3_eV_of_the_valence_band_top_percent": {"Te 5p": 62, "S 3p": 33, "In 5p": 2, "the rest": 2}, "shares_within_0.3_eV_of_the_conduction_band_bottom_percent": {"In 5s": 43, "Te 5p": 34, "In 5p": 11, "S 3p": 4, "Te 5s": 3, "the rest": 6}, "shares_of_the_highest_filled_state_percent": {"Te 5p": 72, "S 3p": 25, "In 5p": 2, "the rest": 2}, "shares_of_the_lowest_empty_state_percent": {"In 5s": 46, "Te 5p": 34, "In 5p": 10, "Te 5s": 3, "S 3p": 1, "the rest": 4}}, "ground_state": {"method": "r²SCAN+rVV10", "program": "our DFT code", "energy_above_hull_meV_per_atom": 65, "magnetic_order": "none"}, "notes_on_the_results": {"notes": ["Part of In 5p lies far down, among the s bands, which pull its lower mark down to −11.3 eV, and can pull its centre too, which comes out at −4.50 eV, so neither is given as a value."]}, "run_times": {"this_property": ["Our DFT code, r²SCAN+rVV10 single point with density of states (10 atoms, 6×6×6 k-mesh, 14×14×14 k-mesh for the density of states): 84 s on 16 vCPUs (AMD EPYC)."]}}